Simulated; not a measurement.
{"formula": "(H3O)LiSO4", "space_group": "Pna2_1", "property": "electric field gradients and quadrupole couplings", "method": {"name": "r²SCAN", "program": "dft", "known_error": "In our tests on 74 crystals, 83 quadrupole couplings of various elements lay typically 10% from the measured ones, and within 25% four times in five, though small ones can be far off."}, "notes": ["The gradients are for atoms at rest. Vzz is the tensor's principal value of largest size. A coupling is the size of eQVzz/h, for the isotope's tabulated quadrupole moment Q (Stone, IAEA, INDC(NDS)-0833, 2021). A site's number counts its element's sites in the structure's order.", "Our tests had no ²H. Where water or a CH₃, NH₃ or NH₄ group turns, a measured coupling is an average, and can be far smaller.", "The remaining notes are on the crystal's structure and ground state.", "The gap in r²SCAN is typically 20 to 30% too narrow, by our tests."], "structure": {"cell": {"a": 8.425, "b": 8.345, "c": 5.622}, "sites": [["Li", "4a", 0.1989, 0.0825, 0], ["H", "4a", 0.01, 0.1793, 0.4846], ["H", "4a", 0.0926, 0.6471, 0.923], ["H", "4a", 0.1003, 0.3388, 0.3594], ["S", "4a", 0.1891, 0.9361, 0.5024], ["O", "4a", 0.0133, 0.2995, 0.4678], ["O", "4a", 0.0221, 0.9887, 0.5301], ["O", "4a", 0.1984, 0.7753, 0.4032], ["O", "4a", 0.2319, 0.554, 0.8396], ["O", "4a", 0.2322, 0.4427, 0.2392]], "relaxed_in": "r²SCAN", "starting_structure": "a calculated one from the Materials Cloud three-dimensional crystals database, as copied in the data set Massive Atomic Diversity"}, "values": {"sites": {"Li": {"Vzz_1e21_V_per_m2": 0.139, "asymmetry": 0.24, "Vzz_axis": "at 70° to its shortest bond (to O)", "isotope": "7Li", "quadrupole_coupling_size_MHz": 0.134, "highest_NQR_line_MHz": 0.068}, "H1": {"Vzz_1e21_V_per_m2": 2.42, "asymmetry": 0.2, "isotope": "2H", "quadrupole_coupling_size_MHz": 0.167, "highest_NQR_line_MHz": 0.134}, "H2": {"Vzz_1e21_V_per_m2": 1.89, "asymmetry": 0.17, "isotope": "2H", "quadrupole_coupling_size_MHz": 0.131, "highest_NQR_line_MHz": 0.104}, "H3": {"Vzz_1e21_V_per_m2": 2.41, "asymmetry": 0.15, "isotope": "2H", "quadrupole_coupling_size_MHz": 0.167, "highest_NQR_line_MHz": 0.131}, "S": {"Vzz_1e21_V_per_m2": -1.78, "asymmetry": 0.25, "isotope": "33S", "quadrupole_coupling_size_MHz": 2.98, "highest_NQR_line_MHz": 1.51}, "O1": {"Vzz_1e21_V_per_m2": -14.2, "asymmetry": 0.11, "isotope": "17O", "quadrupole_coupling_size_MHz": 8.8, "highest_NQR_line_MHz": 2.63}, "O2": {"Vzz_1e21_V_per_m2": 13.8, "asymmetry": 0.29, "isotope": "17O", "quadrupole_coupling_size_MHz": 8.55, "highest_NQR_line_MHz": 2.52}, "O3": {"Vzz_1e21_V_per_m2": 13.0, "asymmetry": 0.02, "isotope": "17O", "quadrupole_coupling_size_MHz": 8.05, "highest_NQR_line_MHz": 2.41}, "O4": {"Vzz_1e21_V_per_m2": 13.9, "asymmetry": 0.25, "isotope": "17O", "quadrupole_coupling_size_MHz": 8.6, "highest_NQR_line_MHz": 2.55}, "O5": {"Vzz_1e21_V_per_m2": 14.0, "asymmetry": 0.12, "isotope": "17O", "quadrupole_coupling_size_MHz": 8.68, "highest_NQR_line_MHz": 2.6}}}, "ground_state": {"method": "r²SCAN", "program": "dft", "energy_above_hull_meV_per_atom": 10, "magnetic_order": "none"}, "run_times": {"this_property": ["r²SCAN single point with electric field gradients (40 atoms, 120 k-points): 12 s on 16 vCPUs (AMD EPYC)."]}}